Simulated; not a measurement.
{"formula": "MnGe3Cl8", "space_group": "P1", "property": "magnetic ground state among collinear orders", "method": {"name": "r²SCAN+U+rVV10 (U = 1.7 eV on Mn)", "program": "dft", "known_error": "On oxides and halides with a U in our tests, it told rightly whether a magnet has a net moment or is an antiferromagnet in 158 of 184, missed measured ordered moments by 0.3 μB on average, and gave an order to 10 of 11 that really have none. Its competing phases and elements may have used any of our builds. Put on one zero, their energies agreed within 0.13 meV per atom in nine of ten, but about one magnetic run in fifty ended in another state."}, "notes": ["The moments are spins alone, and a site's is that within a sphere whose radius is about 0.4 of its atom's shortest bond.", "In our tests on five chlorides and bromides, the gap in r²SCAN with a U was up to 1.5 eV too narrow."], "caution": "Some of these results are doubtful; see the notes after them.", "structure": {"cell": {"a": 5.213, "b": 7.955, "c": 8.248, "alpha": 107.98, "beta": 95.92, "gamma": 103.91}, "sites": [["Mn", "1a", 0, 0, 0], ["Ge", "1a", 0.4349, 0.8954, 0.6212], ["Ge", "1a", 0.4729, 0.3353, 0.4261], ["Ge", "1a", 0.9953, 0.5604, 0.1867], ["Cl", "1a", 0.0594, 0.0922, 0.32], ["Cl", "1a", 0.1648, 0.3317, 1.0104], ["Cl", "1a", 0.2563, 0.5248, 0.5964], ["Cl", "1a", 0.438, 0.7625, 0.2809], ["Cl", "1a", 0.5007, 1.0056, 0.9677], ["Cl", "1a", 0.6127, 0.233, 0.6495], ["Cl", "1a", 0.8829, 0.8821, 0.6666], ["Cl", "1a", 0.8863, 0.663, 0.9597]], "relaxed_in": "r²SCAN+U+rVV10 (U = 1.7 eV on Mn)", "starting_structure": "a calculated one from the Alexandria database"}, "values": {"magnetic_order": "antiferromagnetic", "kind_of_order_is_decided_in_this_method": true, "net_moment_μB_per_formula_unit": 0.0, "site_moments_μB": {"Mn": [4.46, -4.46]}, "list_of_orders": [{"order": "the ground state's order (spins opposed in all of the Mn–Mn pairs at 5.21 Å, all at 7.96 Å and all at 8.25 Å)", "energy_meV_per_magnetic_atom": -11.1}, {"order": "spins opposed in all of the Mn–Mn pairs at 5.21 Å, all at 7.96 Å and none at 8.25 Å", "energy_meV_per_magnetic_atom": -11.1}, {"order": "spins opposed in all of the Mn–Mn pairs at 5.21 Å, none at 7.96 Å and all at 8.25 Å", "energy_meV_per_magnetic_atom": -10.8}, {"order": "spins opposed in all of the Mn–Mn pairs at 5.21 Å, none at 7.96 Å and none at 8.25 Å", "energy_meV_per_magnetic_atom": -10.8}, {"order": "parallel spins", "energy_meV_per_magnetic_atom": 0}]}, "ground_state": {"method": "r²SCAN+U+rVV10", "program": "dft", "energy_above_hull_meV_per_atom": 47}, "notes_on_the_results": {"notes": ["By their coarse meshes of k-points, the list's energies can be several meV off.", "The crystal's relaxation moved far from the starting structure.", "Spins are opposed in all of the Mn–Mn pairs at 5.21 Å. The spins form alternating (1 −1 1) layers, 4.1 Å apart. The pairs that Cl bridges at over 140° are Mn–Cl–Mn at 5.21 Å (168°), all opposed.", "This is the lowest state found from 12 collinear starts. The list's distances and energies, per Mn, are from rougher runs with fewer k-points, on the structure relaxed from parallel spins. With the full k-points, and relaxed only where that promised a gain, this state lies 11.1 meV per Mn below parallel spins. Relaxing this order promised next to no gain, so its structure is the one to which the parallel start relaxed. The list leaves out further states, from −0.4 up."]}}